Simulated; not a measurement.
{"formula": "TaCoGe", "space_group": "F-43m", "property": "electronic permittivity and Born charges", "method": {"name": "HSE06 perturbation theory, with the ions held, on the structure from r²SCAN", "program": "dft", "known_error": "In our tests of HSE06 on 19 crystals without moments, the electronic permittivity was typically 2% from the measured one, and at worst 35% too low."}, "notes": ["The indices and the reflectance, at normal incidence, hold well below the gap and above the vibrations, and the polarisability is by Clausius and Mossotti's relation.", "The structure's stability wasn't tested in HSE06.", "The values leave out spin–orbit coupling.", "The remaining notes are on the crystal's structure and ground state.", "In an intermetallic compound, boride, carbide or silicide of a transition metal, the gap in r²SCAN can be too wide as well as too narrow."], "caution": "Some of these results are doubtful; see the notes after them.", "structure": {"cell": {"a": 5.663}, "sites": [["Ta", "4a", 0, 0, 0], ["Co", "4c", 0.25, 0.25, 0.25], ["Ge", "4b", 0.5, 0.5, 0.5]], "relaxed_in": "r²SCAN", "starting_structure": "a calculated one from the Alexandria database"}, "values": {"electronic_permittivity": 17.1, "refractive_index": 4.14, "principal_refractive_indices": [4.137, 4.137, 4.137], "birefringence": 0.0, "reflectance_below_the_gap": 0.373, "electronic_polarisability_Å3_per_formula_unit": 9.14, "electronic_permittivity_tensor": [[17.1, 0, 0], [0, 17.1, 0], [0, 0, 17.1]], "born_charges_e": [{"site": "Ta", "mean": 4.13}, {"site": "Co", "mean": -5.57}, {"site": "Ge", "mean": 1.44}]}, "ground_state": {"method": "r²SCAN", "program": "dft", "energy_above_hull_meV_per_atom": 0, "magnetic_order": "none"}, "notes_on_the_results": {"notes": ["Where the gap without exact exchange is narrow or closed, as it is here, HSE06's electronic permittivity can be far off."]}, "run_times": {"this_property": ["HSE06 single point (3 atoms, 5×5×5 k-mesh): 5 s on 16 vCPUs (Intel Xeon).", "HSE06 DFPT permittivity and Born charges with their ground state (3 atoms, 5×5×5 k-mesh, further k-points of its own for the field's response): 22 s on 16 vCPUs (Intel Xeon).", "Together these used 7.2 vCPU-minutes."]}}